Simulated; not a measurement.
{"formula": "LiYO2", "space_group": "P2_1/c", "property": "elastic stiffness", "method": {"name": "r²SCAN, from the stresses under strains of about 1% with the atoms relaxed, at 0 K", "program": "dft", "known_error": "In our tests of r²SCAN on semiconductors and insulators without moments, the bulk modulus was typically 6% from the measured one (167 crystals), and the shear modulus 4%, mostly too high (57)."}, "notes": ["The constants are the independent ones, in Voigt's notation, with x along a and y in the plane of a and b.", "The first three moduli are a polycrystal's, as Hill's means of Reuss's and Voigt's bounds, and they give the sound speeds and the Debye temperature. The hydrostatic bulk modulus is a single crystal's, in the limit of zero pressure. The minimum conductivity is Cahill's estimate of what vibrations alone would carry in the same solid fully disordered, at high temperature, and isn't the crystal's.", "An elastically stable crystal can still have unstable vibrations.", "The remaining notes are on the crystal's structure and ground state.", "A real form can lie above another if it is made at high pressure or temperature. DFT can also misrank two forms, as r²SCAN puts rutile above anatase, and hcp Co above bcc.", "The gap in r²SCAN is typically 20 to 30% too narrow, by our tests."], "caution": "The crystal's structure or ground state is in some doubt; see the notes after the results.", "values": {"bulk_modulus_GPa": 112, "shear_modulus_GPa": 50.4, "young_modulus_GPa": 132, "poisson_ratio": 0.3, "elastically_stable": true, "elastic_constants_GPa": {"C11": 151, "C12": 79.0, "C13": 86.0, "C22": 202, "C23": 97.1, "C33": 192, "C44": 56.9, "C55": 61.8, "C66": 49.5, "C15": 35.7, "C25": 3.5, "C35": 24.2, "C46": -0.4}, "density_g_per_cm3": 4.1, "hydrostatic_bulk_modulus_GPa": 105, "bulk_modulus_bounds_GPa": [105, 119], "shear_modulus_bounds_GPa": [48.4, 52.5], "universal_anisotropy_index": 0.56, "bulk_over_shear_modulus": 2.22, "young_moduli_along_x_y_z_GPa": [91.6, 137, 125], "linear_compressibilities_along_x_y_z_per_TPa": [5.28, 1.77, 2.46], "longitudinal_sound_speed_km_per_s": 6.62, "transverse_sound_speed_km_per_s": 3.51, "mean_sound_speed_km_per_s": 3.92, "debye_temperature_K": 497, "minimum_lattice_thermal_conductivity_W_per_m_K": 1.4}, "measured": ["Measured on LiYO2 (phase not stated): density 4.12 g/cm³."], "structure": {"cell": {"a": 6.2, "b": 6.099, "c": 6.31, "beta": 119.65}, "sites": [["Li", "4e", 0.203, 0.1596, 0.4259], ["Y", "4e", 0.2693, 0.6321, 0.5254], ["O", "4e", 0.0487, 0.6063, 0.7371], ["O", "4e", 0.4839, 0.1772, 0.1458]], "relaxed_in": "r²SCAN", "starting_structure": "a calculated one from the Materials Project"}, "ground_state": {"method": "r²SCAN", "program": "dft", "energy_above_hull_meV_per_atom": 15, "magnetic_order": "none"}, "notes_on_the_results": {"notes": ["The remaining notes are on the crystal's structure and ground state.", "The crystal lies 15 meV per atom above another structure of this formula, one built by analogy with a form of LiDyO₂, in space group Pnma."]}, "run_times": {"this_property": ["r²SCAN relaxation in a fixed cell for the elastic constants, 5 runs (16 atoms, 90 k-points): from 8 s (1 step) to 35 s (4 steps) on 4 vCPUs, summing to 1.8 min.", "r²SCAN relaxation in a fixed cell for the elastic constants, 2 runs (16 atoms, 90 k-points, 5 steps): 8 to 9 s each on 16 vCPUs (AMD EPYC).", "r²SCAN relaxation in a fixed cell for the elastic constants, 2 runs (16 atoms, 90 k-points, 5 steps): 3 s each on one H100 GPU.", "Together these used 12 vCPU-minutes and 7 s of an H100."]}}